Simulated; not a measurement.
{"step": "Al(CH3)I* → Al(CH3)* + I*", "face": "θ-CuAl₂(001)", "about": "Part of a network of reactions for the thermal atomic layer deposition of CuAl2 on itself. The slab was cut from the crystal at rev-vdW-DF2's lattice (a = 6.044, c = 4.870 Å), and is 7.1 Å thick, with its lowest 55% of atoms held and Al outermost. In rev-vdW-DF2 it had the lowest surface energy of 29 endings of 9 low-index faces that aren't polar, each in its smallest cell, at chemical potentials midway between those of the film's equilibria with its two neighbouring solids. In rev-vdW-DF2's tests of this slab with Cl, CO and an adatom, a finer k-mesh than the energies' moved an energy of adsorption by up to 0.07 eV (5.8%), a wider cell (where the site was the same) by 0.02 eV (1.8%), and more held layers by 0.10 eV (8.0%), where the percentages are of those energies' mean size. The film is taken to be this form of the crystal, though it may grow in another, or be amorphous.", "method": "Plane-wave PAW DFT in our DFT code. rev-vdW-DF2 made the structures and vibrations, from starts that learned potentials proposed, and r²SCAN+rVV10, optB88-vdW and RPBE are single points on those structures. optB88-vdW is close kin to rev-vdW-DF2, so their agreement shows little, and RPBE has no dispersion, so it binds large fragments too weakly. A star marks what is adsorbed. Each fragment is alone in its cell on a clean face, where a film that grows is crowded and rough. Energies are electronic, with no zero-point energy unless they say so. The slab is Al64Cu24, with its lowest 48 atoms held, in a cell of 1.46 nm² by 25 Å, with a dipole correction. Its k-mesh is 3×3 for structures and 3×3 for energies, which are extrapolated from a Gaussian smearing of 0.2 eV. Each energy had a search for lower electronic states. rev-vdW-DF2's also tested for a magnet, and the other methods have spin only where it found one. Wavenumbers are with the slab held still, so by the reduced mass the stretch of a bond to one of its atoms is too low, by up to about half where that atom is much the lighter. Reactants and products are each at their lowest found, and apart, from runs that aren't among those timed here. Atoms count as bonded within 1.22 times the sum of their covalent radii plus 0.1 Å, and hollows of different stacking aren't told apart.", "search": "The learned potential PET-MAD began 18 scans and 40 guesses with the bonds half made, and refined the lowest, which it also tried at 24 other places. Another learned potential climbed from 32 copies of the lowest tops. DFT tried 4 of the lowest paths, and a lower one may exist. Moves between sites and conformers are taken to be faster than the step. One calculator jumped between all these structures, which is the likely cause of any warning on its trajectory's energy.", "known_errors": ["Against 15 barriers of small molecules on Ru, Rh, Ir and NiAl, derived from measurements (three are those of functionals that match molecular beams, one of them RPBE), the mean absolute error was 0.41 eV (46% of the mean size) in rev-vdW-DF2, 0.50 (55%) in r²SCAN+rVV10, 0.35 (39%) in optB88-vdW and 0.16 (18%) in RPBE. On average rev-vdW-DF2 put the 7 from the gas 0.56 eV (77%) too low, the 5 splittings on the surface 0.29 eV (31%) too low and the 3 recombinations 0.28 eV (22%) too high. In rev-vdW-DF2, 29 differences between them of over 0.2 eV (0.87 on average) were 58% off, and 86% had the right sign. So rev-vdW-DF2 missed our pass mark (0.2 eV and 25%, with differences under 50% off and 85% right in sign). RPBE met it. Trends between faces are barely tested. No measured case had a halogen, a precursor or a large ligand, or was on Mo or a silicide.", "In all 26 whole reactions that were checked against tabulated enthalpies (of metal halides, carbonyls and RuO₄), all four methods put the way from the gaseous precursor to the film too far uphill, by a mean 1.6 to 1.9 eV a molecule (47% to 57% of the mean size). Their spread doesn't show this error, and how it's shared among the steps is unknown.", "A random 162 steps were searched again on PET-MAD alone, about three times as hard and from another seed. In rev-vdW-DF2 its top was over 0.1 eV lower (about 14% of a typical barrier) in 24, and that much higher in 11. Only 10 of the lower ones were converged saddles that lead to the products, and those were at most 0.5 eV lower.", "As a test of the program alone, VASP made r²SCAN+rVV10 single points on the same structures for 1099 steps of smaller fragments without spin. Its barriers differed from our DFT code's by a mean 0.004 eV (0.6% of their mean size), and by at most 0.03."], "outcome": "The top is a saddle that was converged on DFT's forces, with a negative curvature along its mode. DFT relaxations from its two sides gave the structures before and after it. Those could stop at 0.05 eV/Å, so either may be a shelf and no true minimum.", "top_above_the_reactants_eV": {"rev-vdW-DF2": 0.3, "r²SCAN+rVV10": 0.43, "optB88-vdW": 0.31, "RPBE": 0.24, "range": "0.19 eV, 59% of their mean size (0.13 eV without RPBE)"}, "reaction_energy_eV": {"rev-vdW-DF2": 0.19, "r²SCAN+rVV10": 0.01, "optB88-vdW": 0.32, "RPBE": 0.22, "range": "0.31 eV, 168% of their mean size (0.31 eV without RPBE)", "signs": "too near zero to tell"}, "rates": {"about": "By transition-state theory, at kT/h over the highest in free energy of the top and the two sides, with no tunnelling, diffusion or count of equivalent paths. Where two fragments meet, a constant is per site, and is to be multiplied by both coverages. The adsorbate's atoms vibrate harmonically on a rigid slab, with imaginary modes and those under 50 cm⁻¹ raised to that, which understates the entropy of what is loosely bound.", "°C": [200, 300, 400], "forward": {"rev-vdW-DF2_zero_point_change_to_the_top_eV": -0.02, "rev-vdW-DF2_prefactor_over_the_top_at_300_°C_per_s": "7.0e+12", "log10_rate_constant_per_s": {"rev-vdW-DF2": [9.8, 10.4, 10.8], "r²SCAN+rVV10": [8.4, 9.2, 9.7], "optB88-vdW": [9.7, 10.3, 10.7], "RPBE": [10.4, 10.8, 11.2], "range": [2.0, 1.6, 1.5], "range_without_RPBE": [1.4, 1.2, 1.1]}}, "backward": {"rev-vdW-DF2_zero_point_change_to_the_top_eV": -0.01, "rev-vdW-DF2_prefactor_over_the_top_at_300_°C_per_s": "1.8e+12", "log10_rate_constant_per_s": {"rev-vdW-DF2": [11.1, 11.3, 11.5], "r²SCAN+rVV10": [7.8, 8.6, 9.1], "optB88-vdW": [12.5, 12.4, 12.4], "RPBE": [12.0, 12.1, 12.1], "range": [4.7, 3.8, 3.3], "range_without_RPBE": [4.7, 3.8, 3.3]}}}, "in_rev-vdW-DF2": {"apart": {"Al(CH3)I*": "Al to 2 Al; I to 1 Al", "Al(CH3)*": "Al to 4 Al and 1 Cu", "I*": "I to 2 Al"}, "along_the_path": {"before": {"eV_against_the_top_on_the_structures_mesh": -0.08, "parting_Al1–I6_Å": 2.82, "bonded": "Al to 2 Al; I to 1 Al"}, "top": {"eV_against_the_top_on_the_structures_mesh": 0.0, "parting_Al1–I6_Å": 3.68, "bonded": "Al to 3 Al; I to 1 Al"}, "after": {"eV_against_the_top_on_the_structures_mesh": -0.01, "parting_Al1–I6_Å": 4.39, "bonded": "Al to 3 Al; I to 1 Al"}}, "at_the_top": {"bonds_to_the_slab_Å": {"Al1–Al(s)": [2.59, 2.6, 2.82], "I6–Al(s)": [2.67]}, "own_bonds_Å": {"Al1–C2": 1.97, "C2–H3": 1.1, "C2–H4": 1.1, "C2–H5": 1.1}, "bader_charge_e": "not given, as its basins were doubtful", "work_function_eV": {"clean": 4.06, "with_it": 4.42}, "largest_move_of_a_slab_atom_Å": 0.4, "wavenumbers_cm-1": "25i 23 34 61 62 84 110 177 196 615 624 627 1160 1391 1395 2932 3014 3018", "structure_Å": "Al1 0.00 0.00 2.15; C2 -0.60 -0.15 4.01; H3 0.25 -0.03 4.70; H4 -1.34 0.64 4.25; H5 -1.06 -1.13 4.21; I6 3.24 -1.58 2.88; Al(s) 0.18 -1.68 0.17; Al(s) 1.04 1.55 0.35; Al(s) -1.84 0.43 0.05; Al(s) 3.10 -2.37 0.34"}}, "run_times": ["a search for a fragment's poses with the learned potential PET-MAD (94 atoms): 398 s on 16 vCPUs (AMD EPYC).", "a search for a step's saddles with the learned potential PET-MAD (94 atoms): 738 s on 16 vCPUs (AMD EPYC).", "rev-vdW-DF2 search for a saddle and its ends in our DFT code, with the learned potential PET-MAD choosing the steps, 2 runs (94 atoms): 787 to 1,041 s each on 16 vCPUs (AMD EPYC).", "rev-vdW-DF2 relaxation of a slab in our DFT code (88 atoms): 45 s on 16 vCPUs (AMD EPYC).", "rev-vdW-DF2 single point on a slab in our DFT code, with a search for lower electronic states, 3 runs (88 to 94 atoms): 29 to 336 s each on 16 vCPUs (AMD EPYC).", "r²SCAN+rVV10 single point on a slab in our DFT code, with a search for lower electronic states, 2 runs (88 to 94 atoms): 112 to 205 s each on 16 vCPUs (AMD EPYC).", "optB88-vdW single point on a slab in our DFT code, with a search for lower electronic states, 2 runs (88 to 94 atoms): 32 to 73 s each on 16 vCPUs (AMD EPYC).", "RPBE single point on a slab in our DFT code, with a search for lower electronic states, 2 runs (88 to 94 atoms): 34 to 61 s each on 16 vCPUs (AMD EPYC).", "searches for saddles and their ends with a learned potential, and not DFT (94 atoms): 18 s on one shared H100.", "rev-vdW-DF2 force constants of an adsorbate by finite differences in our DFT code (94 atoms): 1,039 s on 16 vCPUs (AMD EPYC)."]}